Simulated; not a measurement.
{"material": "amorphous SiO₂/largely crystalline HfO₂ with an oxide layer of 50% V and 50% W", "family": "dipole layers between amorphous silica and largely crystalline hafnia", "design": {"dopant": "V", "codopant": "W", "share": 50}, "added_cations_1e14_per_cm2": {"V": 3.63, "W": 3.63}, "method": "Learned potentials made this structure. NEP89 quenched the two films, and PET-MAD relaxed them, and then, with every mass set to 25 u, melted the middle of the stack at 5000 K, held it at 3200 K for 4.5 ps, cooled it to 1400 K in 9 ps and then to 100 K, and relaxed it. r²SCAN at 500 eV (PAW, Γ point, dipole correction) then relaxed it for up to 12 steps, towards 0.12 eV/Å. Atoms tagged 0 stayed where the potentials put them, and those tagged 2 moved as one body. The undoped stacks' and crystalline oxides' values were calculated beforehand in the DFT code, with the same PAW files. A threshold shift is the vacuum step of a blank, which is the same stack with a layer of HfO₂, less this stack's. Each film's order is measured by the strongest Bragg peak of its outermost 12 cations, which is 1 in a perfect crystal. With only that many atoms, even a glass has a sizeable peak by chance. They are mostly atoms that are held during the melt, so either film can be less ordered nearer the layer. A cell counts only if a chain of bonds to oxygen joins the silica to the hafnia. By our own rule, a bond is within 1.25 times the sum of two covalent radii, or 3.1 Å for Ag, Cd, Hg, Tl, Pb, Bi and Po. This test wasn't applied to the blank's cells, or to those of the check against measurements.", "check_against_measurements": "This method missed its check: for six elements, differences between mean shifts were 0.32 V off, where 0.25 was allowed and predicting no change gives 0.44. That supports a large change's direction, and not its size. The other quantities are unchecked. No measured shift was compared for V. No measured shift was compared for W.", "limits": "There is no silicon channel, gate metal or fixed charge, and the layer was put at the interface by hand. The potentials have no explicit long-range electrostatics. PET-MAD's energies favour large dipoles more than r²SCAN's do, so it probably exaggerates differences between layers. The slab's free faces can set its gap. The melt's height is fixed by an assumed volume for each oxide, which the added thickness mostly repeats.", "zero_of_the_shifts": "The blank only adds HfO₂ to HfO₂, which should shift nothing, yet its vacuum step lies 0.26 ± 0.05 V from that of the stack with no layer, for an unknown cause. So the zero of these shifts is unsure by about that much, and those from the blank were mostly more negative than the measured ones. This layer's mean shift is negative from the blank and positive from the stack with no layer, so the calculation doesn't show which way it moves a threshold.", "threshold_shift_of_all_cells_V": {"mean": -0.227, "standard_error": 0.069, "cells": 107, "mean_from_the_stack_with_no_layer": 0.031}, "r2SCAN": {"vacuum_step_hafnia_less_silica_eV": -2.188, "slab_gap_eV": 2.213, "highest_filled_state_shares": {"Si": 0.03, "O": 0.96, "Hf": 0.0, "V": 0.0, "W": 0.0}, "lowest_empty_state_shares": {"Si": 0.0, "O": 0.25, "Hf": 0.03, "V": 0.71, "W": 0.01}, "threshold_shift_V": 0.561, "largest_force_left_eV_per_angstrom": 0.075, "dopants": {"V": {"effective_coordination_number": 3.98, "oxygen_bond_angstrom": 1.727, "share_of_its_oxygens_on_Si": 0.0, "share_of_its_oxygens_on_Hf": 0.69}, "W": {"effective_coordination_number": 4.49, "oxygen_bond_angstrom": 1.843, "share_of_its_oxygens_on_Si": 0.2, "share_of_its_oxygens_on_Hf": 0.65}}, "strongest_Bragg_peak_of_the_outermost": {"Hf": 1.0, "Si": 0.51}, "fewest_bonds_to_cut_to_part_the_films": 6, "Si_O_Si_bridges": 45, "oxygens_on_one_Si": 6, "O_O_bonds": 0}, "structure_from_the_learned_potentials": {"cell_angstrom": [10.5, 10.5, 30.0], "elements": "Si Si O O Si O O Si O Si Si Si O O O O Si Si O O O O Si O O O O O Si O Si O O O O O Si O Si O Si O O O O O O O O O Si O Si Si Si Si O Si O O O O O Si Si O O O O O O Si O O O O O O Hf O O O O O Hf O O Hf O Hf O O Hf O O O Hf Hf O Hf Hf O O Hf O O O O Hf Hf O Hf Hf Hf O O O O Hf O O O O O O O Hf O Hf Hf O O Hf O O O O Hf Hf Hf O Hf O O O O O O O O O O O V O O O O W O V O O V W O O V W W O O O O", "tags": "100111101110010111010010101001011010100111000111111010001110000100111010112212212112222221111121121222211212222121211112221111112122212121211122111111111111111111111111111111", "positions_angstrom": [[6.463, 5.47, 13.21], [10.06, 7.42, 6.125], [2.42, 7.739, 7.264], [3.477, 7.923, 9.55], [0.107, 1.118, 12.518], [0.878, 3.557, 9.335], [7.941, 5.753, 9.963], [6.4, 3.985, 6.672], [5.509, 9.965, 10.362], [2.838, 1.537, 11.762], [7.029, 2.393, 11.524], [7.18, 6.887, 5.819], [9.618, 8.591, 7.177], [3.972, 0.478, 12.286], [2.889, 2.609, 8.188], [0.565, 9.512, 9.628], [10.232, 3.553, 10.475], [7.647, 4.24, 9.447], [6.654, 5.325, 5.729], [3.592, 3.094, 18.869], [2.307, 5.9, 5.468], [6.117, 7.909, 5.088], [4.009, 4.55, 11.309], [0.992, 3.598, 6.662], [4.296, 4.399, 9.732], [8.722, 7.001, 5.259], [9.542, 7.652, 11.093], [6.251, 1.048, 8.236], [8.091, 9.01, 7.542], [5.332, 4.909, 12.194], [3.432, 8.661, 8.114], [2.296, 0.936, 10.341], [1.937, 8.545, 16.538], [0.709, 1.144, 8.109], [8.929, 3.297, 9.585], [4.889, 4.062, 7.241], [8.866, 6.166, 11.247], [2.571, 5.163, 7.942], [4.986, 8.916, 5.713], [1.585, 8.001, 11.416], [1.582, 0.161, 9.091], [10.366, 10.059, 12.058], [0.806, 8.001, 5.221], [0.138, 6.085, 6.886], [6.625, 2.439, 6.09], [7.481, 1.078, 10.679], [6.557, 3.452, 10.374], [7.768, 6.155, 12.492], [10.436, 2.202, 11.324], [10.047, 4.993, 11.274], [3.073, 7.496, 11.072], [2.778, 10.134, 8.107], [0.226, 8.801, 11.073], [1.266, 2.675, 7.997], [3.678, 4.028, 8.308], [6.469, 0.862, 6.611], [3.095, 5.902, 11.41], [4.966, 9.706, 11.887], [8.254, 3.146, 12.329], [7.447, 4.266, 7.871], [7.717, 10.283, 6.555], [4.834, 8.659, 7.32], [3.55, 8.438, 5.027], [6.743, 0.171, 9.559], [1.484, 5.181, 6.716], [7.299, 7.582, 7.305], [2.175, 3.265, 16.535], [7.786, 9.534, 9.04], [6.676, 9.314, 18.501], [5.354, 0.035, 5.686], [4.197, 8.286, 11.944], [2.321, 7.546, 5.649], [3.443, 5.908, 16.124], [7.668, 7.811, 21.351], [3.709, 4.303, 24.922], [6.155, 7.797, 24.97], [7.013, 0.822, 21.328], [6.474, 6.045, 23.158], [7.591, 0.797, 23.438], [2.408, 7.678, 21.357], [3.754, 6.042, 22.962], [10.351, 9.394, 17.827], [10.36, 4.706, 21.09], [9.008, 9.545, 22.961], [7.592, 4.296, 23.444], [8.962, 7.798, 24.919], [3.708, 0.798, 24.913], [2.343, 7.794, 23.44], [6.15, 0.793, 24.963], [8.519, 6.084, 20.582], [3.206, 8.961, 18.678], [3.334, 3.104, 11.736], [6.616, 9.463, 20.544], [1.165, 4.661, 18.807], [8.956, 0.799, 24.914], [8.588, 7.366, 18.654], [10.118, 9.178, 21.087], [10.256, 6.045, 24.547], [8.971, 2.403, 19.951], [2.343, 4.296, 23.444], [5.008, 9.543, 24.541], [6.473, 2.547, 23.156], [1.228, 9.546, 23.16], [3.054, 4.621, 17.802], [1.659, 0.631, 15.368], [6.154, 4.292, 24.973], [5.172, 4.864, 17.371], [9.002, 2.55, 22.962], [5.005, 6.044, 24.549], [2.34, 0.797, 23.442], [3.753, 2.553, 22.963], [4.918, 5.969, 20.81], [7.594, 7.795, 23.443], [3.274, 2.683, 20.728], [1.224, 6.045, 23.152], [8.023, 3.365, 16.519], [8.694, 9.774, 19.956], [5.049, 8.056, 20.871], [6.905, 2.7, 20.605], [8.96, 4.303, 24.919], [3.756, 9.543, 22.957], [1.223, 2.546, 23.152], [2.791, 0.788, 21.361], [4.902, 10.463, 19.773], [5.144, 3.737, 20.911], [2.468, 4.418, 21.362], [5.605, 0.844, 14.298], [6.551, 5.835, 19.65], [10.255, 9.544, 24.549], [1.52, 6.054, 20.488], [0.905, 7.793, 24.969], [0.899, 0.797, 24.971], [5.005, 2.546, 24.548], [3.466, 5.925, 19.493], [0.903, 4.293, 24.97], [7.71, 4.353, 21.385], [3.712, 7.796, 24.912], [3.326, 9.448, 20.699], [10.254, 2.546, 24.546], [7.227, 4.76, 17.848], [3.362, 0.887, 17.406], [4.789, 9.884, 17.684], [6.479, 9.544, 23.15], [9.002, 6.047, 22.961], [5.071, 7.968, 16.836], [8.133, 8.739, 16.253], [8.423, 0.711, 17.578], [9.621, 1.533, 13.73], [1.226, 9.596, 20.007], [9.76, 4.046, 14.631], [8.966, 4.808, 18.926], [6.703, 2.742, 18.56], [5.906, 0.78, 16.666], [2.482, 9.549, 15.179], [7.043, 6.129, 16.464], [10.273, 7.246, 20.854], [4.194, 9.886, 15.323], [6.025, 2.029, 12.72], [5.213, 6.378, 16.081], [1.17, 2.386, 20.079], [2.812, 1.772, 16.061], [4.072, 2.063, 14.951], [7.017, 4.3, 14.194], [1.446, 8.702, 18.215], [8.467, 3.036, 14.211], [5.601, 6.444, 14.262], [6.019, 9.799, 13.1], [7.314, 1.776, 17.042], [10.355, 3.519, 19.743], [8.519, 8.974, 17.895], [7.395, 1.605, 15.052], [1.676, 1.36, 12.871], [2.104, 8.82, 13.843], [1.185, 7.162, 18.674]]}, "structure_after_r2SCAN": {"cell_angstrom": [10.5, 10.5, 30.0], "elements": "Si Si O O Si O O Si O Si Si Si O O O O Si Si O O O O Si O O O O O Si O Si O O O O O Si O Si O Si O O O O O O O O O Si O Si Si Si Si O Si O O O O O Si Si O O O O O O Si O O O O O O Hf O O O O O Hf O O Hf O Hf O O Hf O O O Hf Hf O Hf Hf O O Hf O O O O Hf Hf O Hf Hf Hf O O O O Hf O O O O O O O Hf O Hf Hf O O Hf O O O O Hf Hf Hf O Hf O O O O O O O O O O O V O O O O W O V O O V W O O V W W O O O O", "tags": "100111101110010111010010101001011010100111000111111010001110000100111010112212212112222221111121121222211212222121211112221111112122212121211122111111111111111111111111111111", "positions_angstrom": [[6.576, 5.406, 13.133], [10.06, 7.42, 6.125], [2.42, 7.739, 7.264], [3.487, 7.911, 9.541], [0.226, 1.134, 12.551], [0.914, 3.554, 9.34], [8.079, 5.774, 9.892], [6.4, 3.985, 6.672], [5.507, 9.957, 10.285], [2.918, 1.521, 11.743], [7.081, 2.406, 11.484], [7.18, 6.887, 5.819], [9.618, 8.591, 7.177], [4.041, 0.438, 12.256], [2.889, 2.609, 8.188], [0.59, 9.533, 9.662], [10.282, 3.533, 10.482], [7.721, 4.258, 9.426], [6.654, 5.325, 5.729], [4.164, 2.888, 18.736], [2.307, 5.9, 5.468], [6.117, 7.909, 5.088], [4.047, 4.542, 11.302], [0.992, 3.598, 6.662], [4.318, 4.384, 9.726], [8.722, 7.001, 5.259], [9.62, 7.664, 11.116], [6.251, 1.048, 8.236], [8.091, 9.01, 7.542], [5.373, 4.903, 12.181], [3.432, 8.661, 8.114], [2.335, 0.936, 10.339], [2.403, 8.36, 16.464], [0.709, 1.144, 8.109], [8.976, 3.277, 9.591], [4.889, 4.062, 7.241], [8.972, 6.165, 11.203], [2.571, 5.163, 7.942], [4.986, 8.916, 5.713], [1.654, 8.026, 11.446], [1.596, 0.172, 9.091], [10.449, 10.074, 12.121], [0.806, 8.001, 5.221], [0.138, 6.085, 6.886], [6.625, 2.439, 6.09], [7.496, 1.082, 10.646], [6.631, 3.514, 10.38], [7.862, 6.088, 12.418], [10.513, 2.195, 11.347], [10.126, 4.979, 11.262], [3.122, 7.483, 11.065], [2.778, 10.134, 8.107], [0.292, 8.821, 11.108], [1.266, 2.675, 7.997], [3.678, 4.028, 8.308], [6.469, 0.862, 6.611], [3.129, 5.89, 11.407], [5.032, 9.673, 11.816], [8.317, 3.057, 12.331], [7.447, 4.266, 7.871], [7.717, 10.283, 6.555], [4.834, 8.659, 7.32], [3.55, 8.438, 5.027], [6.759, 0.17, 9.534], [1.484, 5.181, 6.716], [7.299, 7.582, 7.305], [2.409, 3.043, 16.644], [7.811, 9.533, 9.042], [7.111, 9.1, 18.34], [5.354, 0.035, 5.686], [4.29, 8.246, 11.905], [2.321, 7.546, 5.649], [3.871, 5.651, 16.032], [8.289, 7.658, 21.226], [4.279, 4.095, 24.808], [6.724, 7.589, 24.856], [7.548, 0.629, 21.189], [7.044, 5.837, 23.044], [8.161, 0.589, 23.324], [2.968, 7.447, 21.251], [4.323, 5.834, 22.847], [10.796, 9.196, 17.719], [10.908, 4.446, 20.997], [9.578, 9.337, 22.847], [8.162, 4.088, 23.33], [9.532, 7.59, 24.804], [4.278, 0.59, 24.799], [2.913, 7.586, 23.325], [6.719, 0.585, 24.848], [9.041, 5.863, 20.457], [3.666, 8.725, 18.636], [3.392, 3.09, 11.731], [7.109, 9.275, 20.383], [1.696, 4.519, 18.724], [9.526, 0.591, 24.8], [9.014, 7.156, 18.449], [10.51, 8.923, 20.942], [10.826, 5.837, 24.433], [9.52, 2.2, 19.808], [2.913, 4.088, 23.33], [5.578, 9.335, 24.427], [7.043, 2.339, 23.041], [1.798, 9.338, 23.046], [3.56, 4.416, 17.707], [1.909, 0.482, 15.37], [6.723, 4.084, 24.859], [5.676, 4.736, 17.288], [9.572, 2.342, 22.847], [5.575, 5.836, 24.435], [2.909, 0.589, 23.328], [4.322, 2.345, 22.849], [5.415, 5.765, 20.694], [8.164, 7.587, 23.329], [3.834, 2.477, 20.594], [1.794, 5.837, 23.038], [8.439, 3.287, 16.267], [9.16, 9.583, 19.76], [5.6, 7.84, 20.767], [7.473, 2.512, 20.448], [9.53, 4.095, 24.805], [4.326, 9.335, 22.843], [1.792, 2.338, 23.038], [3.299, 0.594, 21.253], [5.38, 10.274, 19.692], [5.7, 3.518, 20.78], [3.046, 4.219, 21.245], [5.764, 0.838, 14.152], [7.077, 5.653, 19.557], [10.825, 9.337, 24.434], [2.046, 5.848, 20.387], [1.474, 7.585, 24.855], [1.469, 0.589, 24.857], [5.575, 2.338, 24.434], [3.98, 5.734, 19.36], [1.473, 4.085, 24.855], [8.266, 4.145, 21.27], [4.282, 7.588, 24.798], [3.815, 9.249, 20.611], [10.824, 2.338, 24.432], [7.737, 4.694, 17.7], [3.602, 0.622, 17.436], [5.154, 9.709, 17.598], [7.049, 9.336, 23.036], [9.572, 5.839, 22.847], [5.411, 7.822, 16.748], [8.633, 8.554, 16.059], [8.767, 0.513, 17.329], [9.829, 1.627, 13.822], [1.672, 9.361, 19.951], [9.894, 4.3, 14.291], [9.499, 4.621, 18.8], [7.303, 2.682, 18.416], [6.179, 0.792, 16.856], [2.81, 9.444, 15.145], [7.457, 6.048, 16.302], [10.793, 6.997, 20.702], [4.53, 9.834, 15.292], [6.01, 2.065, 12.623], [5.612, 6.241, 15.994], [1.732, 2.211, 19.92], [3.062, 1.579, 16.125], [4.303, 2.005, 15.04], [7.088, 4.247, 14.156], [1.886, 8.53, 18.15], [8.684, 3.123, 14.204], [5.839, 6.47, 14.179], [6.157, 9.796, 12.957], [7.665, 1.628, 16.868], [10.9, 3.326, 19.602], [8.949, 8.785, 17.712], [7.504, 1.516, 14.959], [1.792, 1.357, 12.889], [2.414, 8.767, 13.791], [1.657, 6.986, 18.58]]}, "notes_on_the_results": {"note": "This is one small cell. Its step scatters from cell to cell by 0.6 to 1.2 V, depending on the layer, so only the mean of many is a prediction. A state's shares are as the DFT code divides it among the atoms, and another division would give other shares. In 26 of the 107 cells in the mean, cutting 3 bonds or fewer would part the two films. The other 81 have a mean shift of −0.27 ± 0.08 V."}, "run_times": ["melt and quench of 2 cells with the learned potential PET-MAD, 64 runs (174 atoms): 2,150 to 5,982 s each on 4 vCPUs (AMD EPYC, Intel Xeon).", "r²SCAN relaxation, 128 runs (174 atoms): 134 to 1,128 s each on 16 vCPUs (AMD EPYC, Intel Xeon).", "HSE06 single point (174 atoms): 727 s on 16 vCPUs (AMD EPYC)."]}